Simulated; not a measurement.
{"material": "amorphous Si₆₁La₃₄Al₅ oxynitride with 19% N", "nominal_atomic_percent": {"Al": 1.89, "La": 12.84, "N": 11.83, "O": 50.42, "Si": 23.03}, "how_its_cells_were_made": "The learned potential PET-MAD-S 1.6 cooled 6 melts of about 99 atoms (starting temperature 3700 to 4400 K) at 81 to 97 K/ps, with its pressure corrected to DFT's, to 45% of their starting temperature, and then to 300 K in a few ps. VASP, in r²SCAN+rVV10 without spin, then relaxed each glass's atoms and volume at 0 K. Springs kept the hot anions from pairing. So fast a quench leaves more disorder than a real glass has, and the composition may really crystallise or unmix.", "cell": "Number 3 of 6. One cell's values scatter about the glass's.", "atoms_in_the_cell": {"Al": 1, "La": 13, "N": 12, "O": 49, "Si": 23}, "structure": {"method": "A learned potential's quench, last relaxed in r²SCAN+rVV10 by our DFT code.", "cubic_cell_side_angstrom": 11.245, "positions_angstrom": {"Al": [[2.73, 0.82, 7.88]], "La": [[2.48, 6.39, 8.84], [9.02, 4.43, 4.23], [10.56, 9.06, 6.11], [3.86, 8.62, 0.38], [5.76, 1.08, 10.0], [5.84, 2.17, 5.89], [0.06, 2.75, 9.0], [10.12, 10.8, 2.26], [8.57, 4.18, 0.49], [3.36, 4.05, 3.28], [0.45, 6.98, 2.05], [7.95, 7.46, 1.57], [10.03, 8.47, 9.92]], "N": [[5.78, 7.3, 5.31], [7.74, 6.56, 3.92], [3.1, 1.65, 2.75], [9.27, 1.48, 8.42], [3.81, 5.33, 1.35], [8.02, 2.18, 4.74], [2.88, 4.07, 10.19], [1.51, 1.78, 10.95], [4.52, 6.56, 7.67], [5.77, 2.32, 2.83], [7.75, 0.21, 3.2], [5.49, 10.98, 4.79]], "O": [[3.58, 1.58, 9.23], [7.95, 9.17, 10.83], [5.24, 5.51, 3.36], [6.65, 4.46, 5.29], [2.38, 8.88, 2.27], [10.64, 3.23, 0.02], [3.7, 3.03, 5.51], [10.13, 4.34, 6.24], [9.75, 5.72, 2.06], [6.84, 5.68, 8.79], [5.23, 11.02, 2.03], [1.33, 2.34, 4.6], [6.85, 9.05, 3.37], [5.49, 7.55, 1.63], [6.7, 5.38, 1.16], [0.33, 5.09, 8.4], [0.58, 9.69, 10.51], [5.47, 10.02, 10.43], [4.27, 1.89, 0.44], [1.11, 11.07, 3.25], [1.75, 2.17, 7.23], [8.52, 2.78, 2.28], [7.28, 10.77, 8.8], [9.37, 6.41, 7.78], [1.58, 10.86, 8.28], [10.05, 8.7, 1.5], [4.31, 9.09, 6.59], [8.89, 6.32, 10.36], [8.04, 0.1, 6.37], [2.85, 10.06, 4.77], [8.42, 8.67, 5.52], [6.67, 2.41, 8.11], [0.55, 8.72, 4.08], [2.84, 8.76, 9.5], [0.33, 1.93, 2.23], [3.93, 0.4, 6.73], [6.58, 8.19, 8.75], [9.63, 10.0, 8.08], [0.26, 6.6, 6.15], [1.76, 6.41, 11.23], [8.83, 4.08, 8.96], [9.98, 11.14, 4.63], [1.81, 4.57, 6.08], [4.77, 6.85, 10.24], [0.62, 8.36, 8.27], [7.64, 2.34, 10.46], [1.45, 5.76, 3.82], [1.53, 4.09, 1.36], [2.9, 7.0, 5.69]], "Si": [[8.08, 2.57, 8.89], [6.31, 5.84, 4.56], [1.84, 9.6, 3.6], [8.43, 5.69, 8.94], [3.01, 2.41, 10.56], [4.42, 7.49, 6.31], [4.2, 10.42, 5.66], [8.52, 0.56, 4.86], [10.66, 5.53, 7.15], [7.24, 8.04, 4.67], [2.57, 4.99, 0.32], [5.64, 6.82, 8.88], [0.71, 2.73, 0.82], [1.64, 6.04, 5.37], [4.59, 1.37, 2.08], [1.46, 9.5, 9.15], [6.23, 10.6, 3.36], [5.29, 5.94, 1.72], [6.81, 9.45, 9.72], [2.15, 2.98, 5.89], [8.62, 0.01, 7.91], [7.39, 1.97, 3.11], [1.57, 1.4, 3.24]]}}, "density": {"method": "The volume that VASP's r²SCAN+rVV10 gave after the learned potential's quench.", "known_error": "It was 4% from the measured density (root mean square) in 45 oxide glasses and dense films.", "g_per_cm3": 4.01}, "thermal_conductivity": {"method": "Calculated by the harmonic theory of Allen and Feldman, in r²SCAN+rVV10 without spin, by our plane-wave PAW DFT code. That relaxed the cell's atoms again at its volume, to 0.003 eV/Å, and found its force constants by perturbation theory, at 500 eV and Γ. They were interpolated to 4×4×4 wavevectors, with the long-ranged forces of the Born charges. A mode's diffusivity sums its couplings to the others by the heat flux, and we gave that sum's delta function a Gaussian's standard deviation of 1.3 meV, which is four spacings of the lower half of the modes. The modes have Bose–Einstein statistics, and the structure is frozen at every temperature. Anharmonicity, the long free paths of sound waves, any electrons' heat and a film's interfaces are left out.", "known_error": "It usually reads low, and it failed its check on films. For about 55 bulk oxide glasses at room temperature, it gave a median 0.8 of the measured value, and 0.65 to 1.1 for eight in ten. About a quarter of those were measured as diffusivities, which we multiplied by our own heat capacities. For 19 oxide and nitride films the median was 0.8 too, but that range was 0.5 to 1.6, and it predicted the changes between one laboratory's films no better than assuming none. In–Zn and In–Ga–Zn oxides read 0.45 to 0.75, and no oxide of Hf or Zr could be checked. Other temperatures are nearly unchecked, and the cold values can be much lower still, as Si₃N₄'s was at 100 K.", "cautions": ["Some of these results are doubtful; see the notes after them."], "at_300_k_w_per_m_k": 0.658, "along_x_y_and_z_at_300_k_w_per_m_k": [0.643, 0.716, 0.615], "by_temperature_w_per_m_k": {"100 K": 0.354, "150 K": 0.47, "200 K": 0.552, "250 K": 0.612, "300 K": 0.658, "400 K": 0.72, "500 K": 0.759, "600 K": 0.783}, "notes_on_the_results": {"cautions": ["In this cell, some interpolated modes away from Γ are imaginary, and are left out."]}}, "dielectric_response": {"method": "Perturbation theory in r²SCAN+rVV10 by our DFT code, on a shifted 2×2×2 mesh, with the ions' part from the harmonic modes at Γ. One soft mode can dominate that part in a cell.", "known_error": "These weren't themselves checked against measurements. In 356 oxide cells both constants were a median 2% above those of a method in VASP, whose static constant erred by about 25% against measured oxides. That one was 1.6 to 1.8 times too high for five of nine films with much La or Zr, and only 0.4 to 0.6 of the four highest measured constants, those of Nb₂O₅, SrTa₂O₆, LaLuO₃ and a bismuth borate.", "electronic_dielectric_constant": 3.22, "static_dielectric_constant": 11.8, "mean_born_charges_e": {"Al": 2.89, "La": 3.95, "N": -2.28, "O": -2.04, "Si": 3.17}}, "run_times": ["r²SCAN+rVV10 relaxation, perturbation theory with a field and Allen–Feldman sums in our DFT code (98 atoms): 519 s on 16 vCPUs (AMD EPYC)."]}